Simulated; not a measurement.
{"formula": "Nb4Rh5Ir", "space_group": "P-1", "property": "electric field gradients and quadrupole couplings", "method": {"name": "r²SCAN", "program": "dft", "known_error": "These runs use's own PAW data, which differ from the ground state's."}, "notes": ["The gradients are for atoms at rest. Vzz is the tensor's principal value of largest size. A coupling is the size of eQVzz/h, for the isotope's tabulated quadrupole moment Q (Stone, IAEA, INDC(NDS)-0833, 2021). A site's number counts its element's sites in the structure's order.", "Spin–orbit coupling is left out, which can move the gradients at and beside Ir. In our tests it moved some heavy elements' by next to nothing, and Bi's in Bi₂Se₃ by over half."], "caution": "Some of these results are doubtful; see the notes after them.", "values": {"sites": {"Nb1": {"Vzz_1e21_V_per_m2": -2.25, "asymmetry": 0.53, "isotope": "93Nb", "quadrupole_coupling_size_MHz": 17.4, "highest_NQR_line_MHz": 2.83}, "Nb2": {"Vzz_1e21_V_per_m2": 1.05, "asymmetry": 0.69, "isotope": "93Nb", "quadrupole_coupling_size_MHz": 8.09, "highest_NQR_line_MHz": 1.3}, "Rh1": {"Vzz_1e21_V_per_m2": -2.26, "asymmetry": 0.85}, "Rh2": {"Vzz_1e21_V_per_m2": 3.49, "asymmetry": 0.68}, "Rh3": {"Vzz_1e21_V_per_m2": 3.14, "asymmetry": 0.81}, "Ir": {"Vzz_1e21_V_per_m2": -4.57, "asymmetry": 0.81, "Vzz_axis": "at 88° to its shortest bond (to Nb)", "isotope": "191Ir", "quadrupole_coupling_size_MHz": 90.1, "highest_NQR_line_MHz": 49.8}}}, "structure": {"cell": {"a": 4.778, "b": 5.537, "c": 6.318, "alpha": 76.39, "beta": 74.41, "gamma": 74.93}, "sites": [["Nb", "2i", 0.1932, 0.8136, 0.6202], ["Nb", "2i", 0.3745, 0.6173, 0.1935], ["Rh", "1a", 0, 0, 0], ["Rh", "2i", 0.2122, 0.3077, 0.5978], ["Rh", "2i", 0.3941, 0.0992, 0.2051], ["Ir", "1c", 0, 0.5, 0]], "relaxed_in": "r²SCAN", "starting_structure": "a calculated one from the Alexandria database"}, "ground_state": {"method": "r²SCAN", "program": "dft", "energy_above_hull_meV_per_atom": 46, "magnetic_order": "none"}, "notes_on_the_results": {"notes": ["By Löwdin's projections in the DFT code, Ir's d orbitals hold 7.90 electrons, and dxy + dx²−y² − (dxz + dyz)/2 − dz² is −0.03, with z along the axis of Vzz. These counts move charge from anions to cations, so they compare only between sites with like neighbours, and to about 0.03 electron. A positive imbalance makes Vzz more positive, but uneven p orbitals, which aren't counted, often outweigh it.", "The gradient at Ir is less sure than the known error says.", "At Nb1, Nb2, Rh1, Rh2 and Rh3, a coarser mesh of k-points may change the gradient by up to a quarter, or by 0.04 × 10²¹ V/m² where it is small.", "Where the asymmetry is near 1, Vzz's sign and axis say little."]}, "run_times": {"this_property": ["r²SCAN single point with electric field gradients (10 atoms, 2,574 k-points): 1.8 min on 16 vCPUs (Intel Xeon).", "r²SCAN single point with electric field gradients on a coarser k-mesh as a check (10 atoms, 1,260 k-points): 83 s on 16 vCPUs (Intel Xeon).", "r²SCAN single point (10 atoms, 616 k-points): 31 s on 16 vCPUs (AMD EPYC).", "Together these used 60 vCPU-minutes."]}}